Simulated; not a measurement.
{"formula": "BaAg2SnSe4", "space_group": "I222", "property": "point defect", "of": {"defect": "La on Ba's site"}, "method": {"name": "DD-RSH-CAM supercell at one k-point, with the atoms held where r²SCAN+rVV10 left them after a search in PBEsol, and corrected for its size", "program": "VASP 6.6.1, with our DFT code for the band gap and the permittivities, and pydefect 0.10.1 for the correction", "known_error": "Seventeen donors' levels were 0.19 eV from measured ones on average, but the six deeper than 0.1 eV were 0.4 off and the worst 1.7."}, "notes": ["Charges from +1 to −1 were calculated, in a supercell of 48 atoms whose images lie 11.2 Å apart. There, at one mean-value k-point, away from Γ, VASP relaxed eleven defect structures with PBEsol, and then, with r²SCAN+rVV10, the best at each charge that the defect held. A relaxation stops, often at its first step in the second functional, once it is predicted to gain under 4 meV more in the first or 8 meV in the second, and that gain is counted. One that runs out of steps may have up to 50 meV left. The size correction (after Kumagai and Oba) uses a static permittivity of 10.6 to 14.5 by axis.", "Where La has a partly filled d or f shell, its levels are less sure, since its structures and spins come from semilocal functionals, and a hybrid too can misplace such a shell.", "This La has its usual valence at a charge of +1, so at −1 the last electrons may be trapped on the host's atoms beside it. Only the nearest neighbours are listed, so longer bonds may be left out.", "The remaining notes are on the crystal's structure and ground state.", "r²SCAN+rVV10 puts Cu's and Ag's filled d levels too high, so such a compound's gap is typically 0.6 to 1.1 eV too narrow, and can close."], "values": {"host_band_gap_eV": 1.29, "stable_charges": [1, -1], "transition_levels": [{"charges": "+1/-1", "above_valence_band_eV": 1.12, "below_conduction_band_eV": 0.17}]}, "structure": {"cell": {"a": 7.14, "b": 7.463, "c": 8.339}, "sites": [["Ag", "4i", 0, 0, 0.3208], ["Ba", "2b", 0.5, 0, 0], ["Sn", "2d", 0, 0.5, 0], ["Se", "8k", 0.205, 0.3019, 0.1738]], "relaxed_in": "r²SCAN+rVV10", "starting_structure": "a measured one from the Crystallography Open Database"}, "ground_state": {"method": "r²SCAN+rVV10", "program": "our DFT code", "energy_above_hull_meV_per_atom": 0, "magnetic_order": "none"}, "notes_on_the_results": {"notes": ["VASP then ran DD-RSH-CAM on four of the defect's structures and on the perfect cell, with the atoms held. Those are the states that were stable in r²SCAN or might become so, with any other spin that lay lowest in PBEsol but that neither of the two could hold, and the hybrid hasn't tested any other charge. The valence-band top is the perfect cell's highest level, moved by r²SCAN's step from its k-point to the true top, and the gap of 1.3 eV is DD-RSH-CAM's by our DFT code. These values leave out spin–orbit coupling, which hardly changes the ground state's gap. DD-RSH-CAM's share of exact exchange falls from 100% at short range to 14% at long range, which is the inverse of the crystal's electronic permittivity, and is half way between at 0.4 Å.", "As the Fermi level rises through the gap, the defect's charge goes from +1 to −1. (+1/−1) lies 1.12 eV above the valence-band top and 0.17 eV below the conduction-band bottom. It takes more than one electron at once (negative U), and there the charge 0 lies 0.14 eV higher by a hydrogen-like estimate.", "Counting from the valence-band top, the study from r²SCAN+rVV10's energies, in HSE06's gap of 0.9 eV, has (+1/−1) at 0.59 eV. That puts (+1/−1) 0.28 eV below HSE06's conduction-band bottom.", "At a charge of +1, it has 8 Se at 3.21 to 3.28 Å and 4 Ag at 3.99 to 4.09 Å, where Ba had 8 Se at 3.42 Å and 4 Ag at 4.02 Å. At a charge of −1, it has 8 Se at 3.10 to 3.36 Å and 3 Ag at 3.77 to 4.04 Å, where Ba had 8 Se at 3.42 Å and 4 Ag at 4.02 Å (of which 1 Ag is now 4.34 Å away), and one Se atom has moved 0.8 Å off its site."]}, "run_times": {"this_property": ["Our DFT code, r²SCAN DFPT permittivity and Born charges with their ground state (8 atoms, 192 k-points, 8×8×8 k-mesh for the density and further k-points of its own for the field's response): 73 s on 16 vCPUs (AMD EPYC).", "Our DFT code, RPA@r²SCAN dielectric matrix at one q-point with its ground state (8 atoms, 4 k-points, 927 empty bands, 150 eV screening cutoff): 28 s on 16 vCPUs (AMD EPYC).", "Our DFT code, DD-RSH-CAM single point (8 atoms, 4×4×4 k-mesh): 85 s on 16 vCPUs (AMD EPYC).", "Our DFT code, DD-RSH-CAM's screened stand-in single point with band energies (8 atoms, 4×4×4 k-mesh, bands at 1 k-point): 84 s on 16 vCPUs (AMD EPYC).", "Our DFT code, r²SCAN single point, 2 runs (8 atoms): 7 s (45 k-points) and 13 s (192 k-points) on 4 vCPUs (AMD EPYC).", "Our DFT code, r²SCAN single point with band energies, 2 runs (8 atoms, 108 k-points): 13 s (bands at 8 k-points) and 33 s (bands at 95 k-points) on 4 vCPUs (AMD EPYC).", "Our DFT code, HSE06 single point with band energies (8 atoms, 4×4×4 k-mesh, bands at 2 k-points): 62 s on 16 vCPUs (AMD EPYC).", "Our DFT code, HSE06 single point (8 atoms, 4×4×4 k-mesh): 48 s on 16 vCPUs (AMD EPYC).", "Our DFT code, r²SCAN single point with band energies (8 atoms, 96 k-points, bands at 4 k-points): 14 s on 4 vCPUs (AMD EPYC).", "Our DFT code, r²SCAN DFPT Γ-point phonons, permittivity and Born charges with their ground state (8 atoms, 192 k-points, 8×8×8 k-mesh for the density and further k-points of its own for the field's response): 1.9 min on 16 vCPUs (AMD EPYC).", "pydefect, finite-size charge corrections, 18 runs: 1 to 4 s each on 4 vCPUs (AMD EPYC), summing to 48 s.", "Its runs, timed or not, include those on the perfect crystal, and the semilocal search for the defect's structures."]}}